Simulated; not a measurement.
{"formula": "LuBiO3", "space_group": "C2/c", "property": "Seebeck coefficient against doping and temperature", "of": {"carriers": "holes"}, "method": {"name": "Boltzmann equation at a constant relaxation time, on r²SCAN's bands with spin–orbit coupling", "program": "The DFT code and BoltzTraP2 26.3.1", "known_error": "In our only tests with gaps over 1 eV in r²SCAN, on three oxides and TiCoSb, whose gaps reach 2.2 eV, it fell short of all 14 measured coefficients, typically by a third. Our checks add no k-points between the lines that a note describes, so a value can occasionally be off by several times what they show, above all where many bands cross near an edge, as in a supercell."}, "notes": ["Each mass is that of one parabolic band with as many holes and the same conductivity or Seebeck coefficient.", "The values without an axis are for grains of all orientations side by side. In so low a symmetry the axes are the conductivity's principal ones, which are found anew at each doping and temperature.", "While one sign of carrier conducts, the coefficient depends on how the relaxation time changes with energy, and not on its length. The second set of values has scattering in proportion to the density of states, which in doped crystals missed measurements by more, nearly always falling short, and sometimes had the wrong sign.", "Doping only moves the Fermi level in the static crystal's bands, which is crude at 10²¹ per cm³. Phonon drag and polarons are left out, and whether the crystal can be so doped or so heated isn't calculated.", "The remaining notes are on the crystal's structure and ground state.", "With spin–orbit coupling a gap in r²SCAN is usually too narrow, so it needn't be nearer the real one than the gap without."], "caution": "Some of these results are doubtful; see the notes after them.", "structure": {"cell": {"a": 10.25, "b": 6.096, "c": 10.459, "beta": 108.45}, "sites": [["Lu", "4c", 0.25, 0.25, 0], ["Lu", "4e", 0, 0.2497, 0.25], ["Bi", "8f", 0.1362, 0.1689, 0.6347], ["O", "8f", 0.0774, 0.1713, 0.0792], ["O", "8f", 0.1489, 0.0356, 0.8274], ["O", "8f", 0.1673, 0.4593, 0.368]], "relaxed_in": "r²SCAN", "starting_structure": "a calculated one from the Alexandria database"}, "values": {"net_doping_per_cm3": [1e+18, 1e+19, 1e+20, 1e+21], "seebeck_coefficient_microvolt_per_K": {"300 K": [788, 589, 391, 192], "600 K": [833, 635, 436, 237], "900 K": [861, 662, 464, 264]}, "seebeck_coefficient_with_scattering_by_density_of_states_microvolt_per_K": {"300 K": [775, 576, 378, 184], "600 K": [833, 635, 436, 238], "900 K": [862, 663, 465, 266]}, "seebeck_coefficient_by_axis_microvolt_per_K": {"best conducting": {"300 K": [790, 592, 394, 197], "600 K": [840, 642, 443, null], "900 K": [null, null, null, null]}, "second": {"300 K": [788, 589, 390, 189], "600 K": [828, 630, 432, 231], "900 K": [856, 657, 459, 260]}, "third": {"300 K": [783, 585, 386, 184], "600 K": [826, 627, 429, 229], "900 K": [855, 657, 458, 259]}}, "conductivity_over_relaxation_time_1e18_per_ohm_m_s": {"300 K": [0.0036, 0.036, 0.36, 3.3], "600 K": [0.0024, 0.024, 0.24, 2.3], "900 K": [0.0018, 0.018, 0.18, 1.7]}, "conductivity_over_relaxation_time_by_axis_1e18_per_ohm_m_s": {"best conducting": {"300 K": [0.0049, 0.049, 0.49, 4.6], "600 K": [0.0035, 0.035, 0.35, null], "900 K": [null, null, null, null]}, "second": {"300 K": [0.0029, 0.029, 0.29, 2.7], "600 K": [0.0019, 0.019, 0.19, 1.8], "900 K": [0.0014, 0.014, 0.14, 1.3]}, "third": {"300 K": [0.0029, 0.029, 0.29, 2.6], "600 K": [0.0018, 0.018, 0.18, 1.7], "900 K": [0.0014, 0.014, 0.13, 1.3]}}, "fermi_level_below_the_valence_band_top_eV": {"300 K": [-0.19, -0.13, -0.07, 0.0], "600 K": [-0.42, -0.3, -0.18, -0.06], "900 K": [-0.67, -0.49, -0.31, -0.13]}, "conductivity_mass_in_electron_masses": {"300 K": [7.9, 7.9, 7.9, 8.6], "600 K": [12, 12, 12, 12], "900 K": [15, 15, 15, 16]}, "seebeck_mass_in_electron_masses": {"300 K": [9.8, 9.8, 9.7, 8.9], "600 K": [7.0, 6.9, 6.9, 6.6], "900 K": [5.7, 5.7, 5.7, 5.5]}, "highest_power_factor_over_relaxation_time_1e10_W_per_m_K2_s": {"300 K": 12, "600 K": 13, "900 K": 12}, "doping_at_that_power_factor_per_cm3": {"300 K": 1e+21, "600 K": 1e+21, "900 K": 1e+21}, "seebeck_coefficient_at_that_power_factor_microvolt_per_K": {"300 K": 192, "600 K": 237, "900 K": 264}, "gap_of_these_bands_eV": 3.02}, "ground_state": {"method": "r²SCAN", "program": "dft", "energy_above_hull_meV_per_atom": 31, "magnetic_order": "none"}, "notes_on_the_results": {"notes": ["The holes are so heavy that they may hop rather than move in bands, which the calculation assumes.", "The bands have a gap of 3.02 eV, against a gap of 3.33 eV without spin–orbit coupling.", "Within 0.3 eV of their top, the valence bands have maxima at a point near k = (0.64, 0, −0.5) (2 valleys), at Γ (one valley, 0.03 eV lower), at the zone-boundary point k = (0, 0, 0.5) (one valley, 0.06 eV lower), at the zone-boundary point k = (0.5, 0.5, −0.5) (2 valleys, 0.08 eV lower) and further off at other points. Here k is in the reciprocal axes of the conventional cell. Valleys with a barrier of under 15 meV between them count as one. Where two bands cross, the interpolation can make the crossing look like a valley.", "The sums count the calculated bands' states within 1.2 eV of the band edges, with BoltzTraP2's limit on the Fermi function's argument (fd._FD_XMAX) set to 60. For the second set, our script finds the mean squared velocity at each energy in bins of 0.005 meV, on up to eight randomly shifted k-meshes.", "BoltzTraP2 interpolated the bands from 828 k-points that symmetry leaves distinct, and misses further points near the edges by about 1 meV. The crystal's lattice planes lie up to 9.9 Å apart, so each k-point near a band edge was put on a line of 16 across the zone, at right angles to those planes. As a check, the sums were repeated with lines of half as many, and with a Fourier series that is smoother from one line to the next, each time with other random shifts. That changes the given tables of Seebeck coefficients and conductivities by 5% or less, with a coefficient's size taken as at least 86 μV/K and at most 500. Any that it changes by over 5%, or doesn't give, is null, as is an axis's coefficient wherever its conductivity is. So is any mass or power factor that rests on one, or itself changes by over 10%, or whose best doping isn't settled.", "The highest power factor is sought among the dopings of 10¹⁷ to 10²¹ per cm³ that give the coefficient the carriers' own sign, and leave the Fermi level within 0.5 eV of the gap. At 300, 600 and 900 K it is still rising at one of those limits.", "The remaining notes are on the crystal's structure and ground state.", "The crystal's relaxation began in space group Cc with 20 atoms in the primitive cell, and ended within 0.03 Å of the higher symmetry of space group C2/c.", "Without spin–orbit coupling, a wide gap in r²SCAN of an oxide of Bi is typically within about 10% of the measured edge of absorption."]}, "run_times": {"this_property": ["r²SCAN+SOC single point with band energies, 3 runs (20 atoms, 32 k-points): from 54 s (bands at 39 k-points) to 2.8 min (bands at 118 k-points) on 16 vCPUs (Intel Xeon), summing to 4.8 min.", "r²SCAN+SOC single point with band energies, 4 runs (20 atoms, 32 k-points): from 2.7 min to 8.1 min (both of those: bands at 172 k-points) on 16 vCPUs (Intel Xeon), summing to 24 min.", "BoltzTraP2, band interpolation and Boltzmann transport, 3 runs (20 atoms, 27 bands): from 34 s (419 irreducible k-points) to 42 s (828 irreducible k-points) on 4 vCPUs (Intel Xeon), summing to 1.9 min.", "BoltzTraP2, band interpolation and search for valleys (20 atoms, 27 bands, 147 irreducible k-points): 3 s on 4 vCPUs (AMD EPYC).", "Together these used 7.8 vCPU-hours."]}}